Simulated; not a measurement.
{"formula": "Fe2Si", "space_group": "P-3m1", "property": "altermagnetism and spin splitting", "method": {"name": "r²SCAN", "program": "dft", "known_error": "Its classing of a given order agreed with a second analysis for all 137 antiferromagnets in our tests, so it is as sure as the calculated order and structure."}, "notes": ["In the calculated order, spins are parallel out to 2.83 Å, and opposed in all of the Fe3–Fe3 pairs at 3.82 Å and in none of the Fe1–Fe1 pairs at 3.90 Å. An element's sites are numbered as they come in the structure. The real crystal's pattern can be another.", "The remaining notes are on the crystal's structure and ground state.", "r²SCAN puts the magnetic metals Cr, Fe and Co too low in energy beside many of their compounds, so one that has been made can seem unstable, most of all where that element is among its competing phases.", "r²SCAN can give a metal moments that are too large, or that the real one lacks, and can choose the wrong order."], "values": {"is_altermagnet": false, "largest_spin_moment_within_a_sphere_μB": 2.83}, "structure": {"cell": {"a": 3.898, "c": 4.813}, "sites": [["Fe", "1a", 0, 0, 0], ["Fe", "1b", 0, 0, 0.5], ["Fe", "2d", "1/3", "2/3", 0.1789], ["Si", "2d", "1/3", "2/3", 0.6797]], "relaxed_in": "r²SCAN", "starting_structure": "a calculated one from the Materials Project"}, "ground_state": {"method": "r²SCAN", "program": "dft", "energy_above_hull_meV_per_atom": 28, "magnetic_order": "antiferromagnetic"}, "notes_on_the_results": {"notes": ["It isn't an altermagnet, since a translation takes one spin's atoms to the other's, which makes the two spins' bands the same at every k-point. None of the orders that were searched is one."]}}